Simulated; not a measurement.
{"formula": "Mn2Pt6B", "space_group": "Fm-3m", "property": "optical response and colour of a metal", "method": {"name": "r²SCAN", "program": "dft", "known_error": "In our tests on 21 metals, its reflectance near 633 nm missed the measured one by 4 percentage points in the median, but by 19 to 28 in copper, TiN and AuAl₂, and in an earlier test by 38 in VN."}, "notes": ["The spectrum is that of independent particles, without local fields or spin–orbit coupling. The free electrons' damping isn't calculated, but taken as 0.1 eV. The transitions between bands are smeared by 0.1 eV, and their lifetimes, which would smooth peaks and dips, are left out.", "A reflectance is a flat surface's at normal incidence, and the colour is that of its mirror reflection in daylight. They and ε are means over polarisations. The film is free-standing and has that mean ε, and the sunlight is AM1.5G. The sphere is far smaller than the wavelength, and a value for a range is a mean over photon energy.", "These are the figures of the magnetic order that is given, and can change much with that order. The plasma energy and colour can be far off if the moments are false.", "The lowest plasmon is taken as the first energy at which ε₁ rises through zero with an ε₂ under 2, or under 5 if that zero is sharp. The strongest peak of energy loss can lie far higher. Over 8 eV ε₁ often grazes zero, so the plasmon can be many eV wide, and another zero could have counted. Its energy hasn't been tested against measurement.", "The remaining notes are on the crystal's structure and ground state.", "r²SCAN can give a metal moments that are too large, or that the real one lacks, and can choose the wrong order."], "caution": "The crystal's structure or ground state is in some doubt; see the notes after the results.", "structure": {"cell": {"a": 8.064}, "sites": [["Mn", "8c", 0.25, 0.25, 0.25], ["Pt", "24e", 0.2574, 0, 0], ["B", "4a", 0, 0, 0]], "relaxed_in": "r²SCAN", "starting_structure": "a calculated one from the Alexandria database"}, "values": {"unscreened_plasma_energy_of_free_electrons_eV": 3.94, "lowest_plasmon_eV": 23.92, "interband_onset_eV": null, "reflectance_percent": {"450 nm": 56, "550 nm": 62, "633 nm": 63, "650 nm": 63}, "permittivity_at_633_nm": {"ε1": -3.6, "ε2": 33}, "interband_ε2": {"0.5 eV": 60, "0.75 eV": 52, "1 eV": 29, "1.25 eV": 28, "1.5 eV": 36, "2 eV": 31, "3 eV": 13, "5 eV": 6.6}, "plasmonic_quality_−ε1/ε2_at_633_nm": 0.11, "colour_CIELAB": {"L*": 83, "a*": -2, "b*": 5, "C*": 5}, "sunlight_absorbed_by_an_opaque_piece_percent": 39, "daylight_through_a_10_nm_film_percent": 16, "absorption_of_a_small_sphere_in_water_um2_per_um3": {"400 to 700 nm": 14, "700 to 1350 nm": 3.9}, "mean_interband_ε2_from_800_to_2500_nm": 39}, "ground_state": {"method": "r²SCAN", "program": "dft", "energy_above_hull_meV_per_atom": 0, "magnetic_order": "ferromagnetic", "kind_of_order_is_decided_in_this_method": false}, "notes_on_the_results": {"notes": ["The mean ε₁ first rises through zero at 1.02 eV, but with an ε₂ of 30 that is too damped to count as a plasmon. The lowest zero that is sharp, or has little loss, is the plasmon at 23.92 eV.", "Up to 8 eV, the mean ε₂ of the transitions between bands has local peaks of 61 at 0.6 eV and 36 at 1.6 eV. It is already over 1 at 0.3 eV, the lowest energy that is looked at, so no onset is given. A clear window, in which it stays under 1 just above the plasmon, is looked for only where the plasmon lies under 5 eV.", "Between 0.5 and 5 eV, a small sphere of it in water absorbs with its most prominent peak at 3.52 eV, where its cross-section for each volume is 39 μm² per μm³ and ε is −1.4 + 9.3i. By 5 eV that cross-section has risen further, to 72. The sphere's plasmon needs ε₁ near −3.5 and a small ε₂.", "The remaining notes are on the crystal's structure and ground state.", "The magnetic order is undecided, since the lowest states are too close to rank with confidence."]}, "run_times": {"this_property": ["r²SCAN single point with independent-particle optics (9 atoms, 864 k-points, 158 bands, k·p interpolation between the k-points, spin-polarised): 2.8 min on 4 vCPUs (AMD EPYC)."]}}